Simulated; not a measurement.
{"formula": "Li4SmY3Te8", "space_group": "R-3m", "property": "effective masses", "method": {"name": "r²SCAN+rVV10 without spin–orbit coupling or phonons, as the bare bands' conductivity masses, averaged over each edge's carriers at 300 K", "program": "Our DFT code and BoltzTraP2 26.3.1", "known_error": "We have no test with 4f electrons in the core, and in our tests against HSE06 with spin–orbit coupling, r²SCAN's mean masses were 8% off for the electrons of 12 semiconductors and 13% off for the holes of nine, which were mostly too light."}, "notes": ["A carrier's mass is the harmonic mean over directions.", "The distance to the next band is the least at one k-point, among the states within 0.1 eV of the edge.", "Spin–orbit coupling on its heavy atoms can change the masses markedly.", "Real 4f levels, which are left out, can lie within the gap, and then take the place of a band edge.", "The calculated cell is nearly 4 copies of a smaller one. That folds the bands, so the next band can be the same one, brought from another wavevector.", "The remaining notes are on the crystal's structure and ground state.", "Sm is calculated as trivalent, with its 4f electrons held in the core, so their moment and levels are left out. Its PAW file is pslibrary's, regenerated with an added f projector that was set by agreement with VASP.", "Sm's empty 4f level may really lie below the conduction band, and narrow the gap.", "The gap in r²SCAN+rVV10 is typically 20 to 30% too narrow, by our tests.", "With spin–orbit coupling a gap in r²SCAN+rVV10 is usually too narrow, so it needn't be nearer the real one than the gap without.", "The ground state's values with spin–orbit coupling are our DFT code's without it, plus the changes that VASP finds in r²SCAN, since our DFT code can't add it with our PAW files that hold 4f electrons in the core."], "caution": "The crystal's structure or ground state is in some doubt; see the notes after the results.", "structure": {"cell": {"a": 8.682, "c": 21.093}, "sites": [["Li", "3a", 0, 0, 0], ["Li", "9e", 0.5, 0, 0], ["Sm", "3b", 0, 0, 0.5], ["Y", "9d", 0.5, 0, 0.5], ["Te", "6c", 0, 0, 0.2515], ["Te", "18h", 0.1648, 0.8352, 0.0811]], "relaxed_in": "r²SCAN+rVV10", "starting_structure": "a calculated one from the Alexandria database"}, "values": {"electron_mass_mₑ": 0.42, "electron_masses_by_direction_mₑ": {"in the ab plane": 0.39, "along c": 0.51}, "electron_density_of_states_mass_mₑ": 1.0, "effective_density_of_conduction_states_at_300_K_per_cm3": 2.6e+19, "distance_to_the_next_conduction_band_eV": 0.0, "hole_mass_mₑ": 0.57, "hole_masses_by_direction_mₑ": {"in the ab plane": 1.2, "along c": 0.28}, "hole_density_of_states_mass_mₑ": 1.4, "effective_density_of_valence_states_at_300_K_per_cm3": 4.3e+19, "distance_to_the_next_valence_band_eV": 0.0}, "ground_state": {"method": "r²SCAN+rVV10", "program": "our DFT code", "energy_above_hull_meV_per_atom": 1, "magnetic_order_without_4f_moments": "none"}, "notes_on_the_results": {"notes": ["Two bands meet at the conduction bottom, to within 5 meV.", "The remaining notes are on the crystal's structure and ground state.", "The ground state's band edges weren't searched for again with spin–orbit coupling, so its gap with that may be too wide."]}, "run_times": {"this_property": ["Our DFT code, r²SCAN+rVV10 single point with band energies, 6 runs (16 atoms, 3×3×3 k-mesh): from 8 s (bands at 19 k-points) to 49 s (bands at 258 k-points) on 16 vCPUs, summing to 3.2 min.", "BoltzTraP2, band interpolation and Boltzmann transport (16 atoms, 6 bands, 610 irreducible k-points): 9 s on 4 vCPUs (AMD EPYC).", "Together these used 52 vCPU-minutes."]}}